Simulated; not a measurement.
{"formula": "Ba4Ga4SnSe12", "space_group": "P-42_1c", "property": "the gap, split-off energies, and Rashba and valley splittings of an insulator", "method": {"name": "a study of the band edges with spin–orbit coupling, starting from the crystal as relaxed in r²SCAN+rVV10", "program": "dft", "settings": {"functional": "r2SCAN"}, "run_in": "r²SCAN with spin–orbit coupling", "as_run": ["The DFT code calculated the crystal again in r²SCAN with spin–orbit coupling, self-consistently and with no atom moved."], "in_general": "The DFT code finds the band edges self-consistently with spin–orbit coupling, on the ground state's structure. A Rashba or other linear coefficient is half the slope at which the spins' branches part, from where time reversal joins them. In r²SCAN, split-off energies lie typically 5% under the measurements in Carrier and Wei (arXiv:cond-mat/0403409). One giant Rashba splitting matches Sakano's photoemission (arXiv:1205.3005). The gaps are too narrow. The DFT code gives the levels and spins. Our own scripts take their differences and slopes, and take the crystal field out of a split-off energy by Hopfield's model."}, "notes": ["The DFT code calculated the crystal again in r²SCAN with spin–orbit coupling, self-consistently and with no atom moved."], "structure": {"cell": {"a": 13.663, "c": 6.487}, "sites": [["Ba", "8e", 0.0207, 0.3062, 0.4534], ["Ga", "8e", 0.1431, 0.7556, 0.9477], ["Sn", "2a", 0, 0, 0], ["Se", "8e", 0.0138, 0.6417, 0.9559], ["Se", "8e", 0.0919, 0.8947, 0.7422], ["Se", "8e", 0.1961, 0.794, 0.2924]], "relaxed_in": "r²SCAN+rVV10", "starting_structure": "a measured one from the Crystallography Open Database"}, "values": {"band_gap_with_spin–orbit_coupling_in_r²SCAN_in_eV": 1.82, "split-off_energy_of_the_valence_edge_in_r²SCAN_in_eV": null, "spin_splitting_at_the_valence_edge_in_r²SCAN_in_meV": 0, "linear_coefficient_of_the_valence_edge's_spin_splitting_in_r²SCAN_in_eV_Å": 0.04, "share_of_Rashba's_pattern_in_the_valence_edge's_spins_in_r²SCAN_in_%": 0, "share_of_the_valence_edge's_spins_on_one_axis_in_r²SCAN_in_%": null, "overall_share_of_the_valence_edge's_spins_on_one_axis_in_r²SCAN_in_%": null, "split-off_energy_of_the_conduction_edge_in_r²SCAN_in_eV": null, "spin_splitting_at_the_conduction_edge_in_r²SCAN_in_meV": 0, "linear_coefficient_of_the_conduction_edge's_spin_splitting_in_r²SCAN_in_eV_Å": 0.03, "share_of_Rashba's_pattern_in_the_conduction_edge's_spins_in_r²SCAN_in_%": 0, "share_of_the_conduction_edge's_spins_on_one_axis_in_r²SCAN_in_%": null, "overall_share_of_the_conduction_edge's_spins_on_one_axis_in_r²SCAN_in_%": null, "valley_splitting_of_the_valence_edge_in_r²SCAN_in_meV": 0}, "notes_on_the_results": {"notes": ["Band gap with the coupling: 1.82 eV, direct, at Γ, against 1.95 eV without it.", "Without the coupling, neither edge is a threefold level that lies clear of the other bands, so no split-off energy is given.", "Spins at the valence edge: the band's two branches lie within 1 meV of each other. Near Γ they have no splitting that is linear in k, or one with a coefficient under 0.05 eV Å. The fit gives about 0.039, which is too small for this tool to resolve.", "Spins at the conduction edge: the band's two branches lie within 1 meV of each other. Near Γ they have no splitting that is linear in k, or one with a coefficient under 0.05 eV Å. The fit gives about 0.027, which is too small for this tool to resolve."]}, "run_times": {"this_calculation": ["r²SCAN single point (42 atoms, 8 k-points): 36 s on 4 vCPUs (AMD EPYC).", "r²SCAN single point (42 atoms, 32 k-points): 31 s on 16 vCPUs (AMD EPYC).", "r²SCAN single point with band energies, 2 runs (42 atoms, 8 k-points): 82 s (bands at 24 k-points) and 1.9 min (bands at 46 k-points) on 16 vCPUs (AMD EPYC).", "r²SCAN+SOC single point with band energies (42 atoms, 8 k-points, with a search for the band edges over many further k-points): 9.4 min on 16 vCPUs (AMD EPYC).", "Together these used 3.6 vCPU-hours."]}}